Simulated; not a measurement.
{"formula": "La3Zr2TaN6", "space_group": "C2/m", "property": "electric field gradients and quadrupole couplings", "method": {"name": "r²SCAN", "program": "dft", "known_error": "In our tests on 74 crystals, 83 quadrupole couplings of various elements lay typically 10% from the measured ones, and within 25% four times in five, though small ones can be far off."}, "notes": ["The gradients are for atoms at rest. Vzz is the tensor's principal value of largest size. A coupling is the size of eQVzz/h, for the isotope's tabulated quadrupole moment Q (Stone, IAEA, INDC(NDS)-0833, 2021). A site's number counts its element's sites in the structure's order.", "Spin–orbit coupling is left out, which can move the gradients at and beside Ta. In our tests it moved some heavy elements' by next to nothing, and Bi's in Bi₂Se₃ by over half."], "caution": "Some of these results are doubtful; see the notes after them.", "structure": {"cell": {"a": 5.768, "b": 9.985, "c": 6.209, "beta": 108.06}, "sites": [["La", "2a", 0, 0, 0], ["La", "4g", 0, 0.3325, 0], ["Zr", "4h", 0, 0.1667, 0.5], ["Ta", "2d", 0, 0.5, 0.5], ["N", "4i", 0.2454, 0, 0.6984], ["N", "8j", 0.2258, 0.3396, 0.6964]], "relaxed_in": "r²SCAN", "starting_structure": "a calculated one from the Alexandria database"}, "values": {"sites": {"La1": {"Vzz_1e21_V_per_m2": -23.8, "asymmetry": 0.09, "isotope": "139La", "quadrupole_coupling_size_MHz": 119, "highest_NQR_line_MHz": 25.4}, "La2": {"Vzz_1e21_V_per_m2": -23.4, "asymmetry": 0.02, "isotope": "139La", "quadrupole_coupling_size_MHz": 116, "highest_NQR_line_MHz": 24.9}, "Zr": {"Vzz_1e21_V_per_m2": 3.06, "asymmetry": 0.05, "isotope": "91Zr", "quadrupole_coupling_size_MHz": 13.0, "highest_NQR_line_MHz": 3.91}, "Ta": {"Vzz_1e21_V_per_m2": 4.24, "asymmetry": 0.35, "isotope": "181Ta", "quadrupole_coupling_size_MHz": 325, "highest_NQR_line_MHz": 68.7}, "N1": {"Vzz_1e21_V_per_m2": 0.47, "asymmetry": 0.55, "Vzz_axis": "towards a neighbouring Ta", "isotope": "14N", "quadrupole_coupling_size_MHz": 0.234, "highest_NQR_line_MHz": 0.208}, "N2": {"Vzz_1e21_V_per_m2": 0.44, "asymmetry": 0.82, "Vzz_axis": "at 15° to its shortest bond (to Ta)", "isotope": "14N", "quadrupole_coupling_size_MHz": 0.216, "highest_NQR_line_MHz": 0.207}}}, "ground_state": {"method": "r²SCAN", "program": "dft", "energy_above_hull_meV_per_atom": 33, "magnetic_order": "none"}, "notes_on_the_results": {"notes": ["By Löwdin's projections, N1's p orbital along the axis of Vzz holds 1.40 electrons, and the two across it 1.40 each on average; N2's p orbital along the axis of Vzz holds 1.40 electrons, and the two across it 1.40 each on average. These counts move charge from anions to cations, so they compare only between sites with like neighbours, and to about 0.03 electron. In our tests an imbalance of under 0.2 electron followed the gradient poorly.", "At La1, La2, Zr and Ta, a coarser mesh of k-points may change the gradient by up to a quarter, or by 0.04 × 10²¹ V/m² where it is small.", "Where the asymmetry is near 1, Vzz's sign and axis say little."]}, "run_times": {"this_property": ["r²SCAN single point with electric field gradients, 2 runs (12 atoms): 13 s (567 k-points) and 23 s (1,210 k-points) on 16 vCPUs (AMD EPYC).", "r²SCAN single point (12 atoms, 567 k-points): 18 s on 16 vCPUs (AMD EPYC).", "Together these used 14 vCPU-minutes."]}}